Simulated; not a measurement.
{"fragment": "SiCl2(CH3)2", "formula": "SiC2H6Cl2", "face": "Cu(111)", "about": "Part of a network of reactions for the thermal atomic layer deposition of Cu on itself. The slab was cut from the crystal at rev-vdW-DF2's lattice (a = 3.608 Å), and is 6.2 Å thick, with its lowest 50% of atoms held. In rev-vdW-DF2's tests of this slab with Cl, CO and an adatom, a finer k-mesh than the energies' moved an energy of adsorption by up to 0.02 eV (1.4%), a wider cell (where the site was the same) by 0.03 eV (2.2%), and more held layers by 0.04 eV (3.0%), where the percentages are of those energies' mean size.", "method": "Plane-wave PAW DFT. rev-vdW-DF2 made the structures and vibrations, from starts that learned potentials proposed, and r²SCAN+rVV10, optB88-vdW and RPBE are single points on those structures. optB88-vdW is close kin to rev-vdW-DF2, so their agreement shows little, and RPBE has no dispersion, so it binds large fragments too weakly. A star marks what is adsorbed. Each fragment is alone in its cell on a clean face, where a film that grows is crowded and rough. Energies are electronic, with no zero-point energy unless they say so. The slab is Cu64, with its lowest 32 atoms held, in a cell of 0.90 nm² by 25 Å, with a dipole correction. Its k-mesh is 2×2 shifted for structures and 4×4 shifted for energies, which are extrapolated from a Gaussian smearing of 0.2 eV. Each energy had a search for lower electronic states. rev-vdW-DF2's also tested for a magnet, and the other methods have spin only where it found one. Free molecules and solids were relaxed in rev-vdW-DF2 too, in cells and meshes of their own, and each method has one cutoff for them and the slab. Atoms count as bonded within 1.22 times the sum of their covalent radii plus 0.1 Å, and hollows of different stacking aren't told apart. Wavenumbers are with the slab held still, so by the reduced mass the stretch of a bond to one of its atoms is too low, by up to about half where that atom is much the lighter.", "search": "The learned potential PET-MAD relaxed 112 starts, which were made by bringing the free molecule down onto the face, so a form that lies behind a barrier isn't among them. It then tried 96 changes to the lowest. Another learned potential relaxed 144 more starts. DFT relaxed 5 of the proposed structures.", "known_errors": ["Against 9 binding energies of H, O and small molecules on Ru, Rh and Ir, derived from measurements, the mean absolute error was 0.33 eV (29% of the mean size) in rev-vdW-DF2, 0.49 (43%) in r²SCAN+rVV10, 0.33 (29%) in optB88-vdW and 0.29 (25%) in RPBE. In rev-vdW-DF2, all of them were too strong. RPBE's error is mostly that of NH₃ and two alkanes, which it binds too weakly or not at all. In rev-vdW-DF2, 7 differences between them of over 0.2 eV (0.61 on average) were 25% off, and 100% had the right sign. So rev-vdW-DF2 missed our pass mark (0.2 eV and 25%, with differences under 50% off and 85% right in sign). Trends between faces are barely tested. No measured case had a halogen, a precursor or a large ligand, or was on Mo or a compound.", "A random 75 early fragments were searched again, about three times as hard and from another seed. In rev-vdW-DF2 that found a state over 0.1 eV lower (3% of a mean formation energy) in 6 of them, by at most 0.8 eV. The larger ones among them had had about 50 to 65 starts on PET-MAD, where later ones have 112."], "adsorption_energy_eV": {"reaction": "SiCl2(CH3)2(g) → SiCl2(CH3)2*", "rev-vdW-DF2": -0.42, "r²SCAN+rVV10": -0.55, "optB88-vdW": -0.54, "RPBE": 0.3, "range": "0.85 eV, 188% of their mean size (0.13 eV without RPBE)", "signs": "differ, but only by RPBE's"}, "formation_energy_eV": {"reaction": "2 CH4(g) + SiH4(g) + 2 HCl(g) → SiCl2(CH3)2* + 4 H2(g)", "rev-vdW-DF2": -1.85, "r²SCAN+rVV10": -2.05, "optB88-vdW": -2.03, "RPBE": -0.71, "range": "1.34 eV, 81% of their mean size (0.20 eV without RPBE)", "signs": "agree"}, "desorption": {"about": "Whole, by detailed balance with an ideal gas, assuming that every collision sticks with no barrier, on 15 sites a nm². It may react sooner. The adsorbate's atoms vibrate harmonically on a rigid slab, with imaginary modes and those under 50 cm⁻¹ raised to that, which understates the entropy of what is loosely bound.", "°C": [200, 300, 400], "rev-vdW-DF2_zero_point_change_on_adsorbing_eV": 0.0, "free_energy_of_adsorption_at_10_Pa_eV": {"rev-vdW-DF2": [0.77, 1.01, 1.24], "r²SCAN+rVV10": [0.64, 0.87, 1.1], "optB88-vdW": [0.65, 0.89, 1.12]}, "log10_rate_constant_per_s": {"rev-vdW-DF2": [12.1, 12.6, 13.0], "r²SCAN+rVV10": [10.6, 11.5, 12.0], "optB88-vdW": [10.8, 11.6, 12.2], "range": [1.5, 1.1, 1.0]}, "unbound_at_this_structure_or_too_weakly_bound_for_a_rate_in": ["RPBE"]}, "in_rev-vdW-DF2": {"bonded": "no bond to the slab", "bonds_to_the_slab_Å": "none, and the nearest contact is 2.74 Å", "own_bonds_Å": {"C1–Si5": 1.85, "Si5–C6": 1.85, "Si5–Cl10": 2.11, "Si5–Cl11": 2.07}, "bader_charge_e": -0.03, "bader_charges_e": {"C1": -0.75, "Si5": 2.8, "C6": -0.75, "Cl10": -0.75, "Cl11": -0.75}, "work_function_eV": {"clean": 5.02, "with_it": 4.83}, "largest_move_of_a_slab_atom_Å": 0.05, "wavenumbers_cm-1": "9 14 25 40 41 46 152 155 163 167 208 213 225 428 507 670 689 735 788 808 837 1239 1243 1382 1388 1389 1400 2909 2913 2994 2996 3032 3033", "structure_Å": "C1 0.00 0.00 3.67; H2 1.00 -0.42 3.86; H3 -0.05 0.32 2.62; H4 -0.14 0.89 4.31; Si5 -1.33 -1.25 4.03; C6 -3.06 -0.69 3.68; H7 -3.31 0.17 4.32; H8 -3.78 -1.50 3.88; H9 -3.16 -0.39 2.63; Cl10 -0.94 -2.96 2.86; Cl11 -1.18 -1.87 5.99"}, "run_times": ["a search for a fragment's poses with the learned potential PET-MAD (75 atoms): 516 s on 16 vCPUs (AMD EPYC).", "relaxations with a learned potential, and not DFT (75 atoms): 18 s on one shared H100.", "rev-vdW-DF2 relaxation of a slab, 6 runs (64 to 75 atoms): 33 to 526 s each on 16 vCPUs (AMD EPYC, Intel Xeon).", "rev-vdW-DF2 single point on a slab, with a search for lower electronic states, 3 runs (64 to 75 atoms): 22 to 1,010 s each on 16 vCPUs (AMD EPYC, Intel Xeon).", "r²SCAN+rVV10 single point on a slab, with a search for lower electronic states, 2 runs (64 to 75 atoms): 210 to 262 s each on 16 vCPUs (AMD EPYC).", "optB88-vdW single point on a slab, with a search for lower electronic states, 2 runs (64 to 75 atoms): 73 to 181 s each on 16 vCPUs (Intel Xeon).", "RPBE single point on a slab, with a search for lower electronic states, 2 runs (64 to 75 atoms): 50 to 72 s each on 16 vCPUs (AMD EPYC).", "rev-vdW-DF2 force constants of an adsorbate by finite differences in the DFT code, 2 runs (75 atoms): 536 to 764 s each on 16 vCPUs (AMD EPYC, Intel Xeon)."]}